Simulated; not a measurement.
{"formula": "Mg2RhCu2", "space_group": "R-3m", "property": "optical response and colour of a metal", "method": {"name": "r²SCAN", "program": "dft", "known_error": "In our tests on 21 metals, its reflectance near 633 nm missed the measured one by 4 percentage points in the median, but by 19 to 28 in copper, TiN and AuAl₂, and in an earlier test by 38 in VN."}, "notes": ["The spectrum is that of independent particles, without local fields or spin–orbit coupling. The free electrons' damping isn't calculated, but taken as 0.1 eV. The transitions between bands are smeared by 0.1 eV, and their lifetimes, which would smooth peaks and dips, are left out.", "A reflectance is a flat surface's at normal incidence, and the colour is that of its mirror reflection in daylight. They and ε are means over polarisations. The film is free-standing and has that mean ε, and the sunlight is AM1.5G. The sphere is far smaller than the wavelength, and a value for a range is a mean over photon energy.", "r²SCAN puts the filled d bands of Cu too high, so any transitions from them begin too low, in a true metal by some tenths of an eV.", "The lowest plasmon is taken as the first energy at which ε₁ rises through zero with an ε₂ under 2, or under 5 if that zero is sharp. The strongest peak of energy loss can lie far higher. Over 8 eV ε₁ often grazes zero, so the plasmon can be many eV wide, and another zero could have counted. Its energy hasn't been tested against measurement."], "values": {"unscreened_plasma_energy_of_free_electrons_eV": 5.81, "polarisation_of_plasmon_and_onset": "none, as they are those of the mean ε", "lowest_plasmon_eV": 13.0, "interband_onset_eV": null, "reflectance_percent": {"450 nm": 52, "550 nm": 63, "633 nm": 68, "650 nm": 68}, "permittivity_at_633_nm": {"ε1": -12, "ε2": 15}, "interband_ε2": {"0.5 eV": 29, "0.75 eV": 31, "1 eV": 32, "1.25 eV": 28, "1.5 eV": 26, "2 eV": 14, "3 eV": 8.0, "5 eV": 5.5}, "plasmonic_quality_−ε1/ε2_at_633_nm": 0.76, "colour_CIELAB": {"L*": 83, "a*": 0, "b*": 10, "C*": 10}, "sunlight_absorbed_by_an_opaque_piece_percent": 34, "daylight_through_a_10_nm_film_percent": 32, "width_of_hyperbolic_range_eV": 0.0, "absorption_of_a_small_sphere_in_water_um2_per_um3": {"400 to 700 nm": 24, "700 to 1350 nm": 4.8}, "mean_interband_ε2_from_800_to_2500_nm": 29}, "structure": {"cell": {"a": 4.241, "c": 13.734}, "sites": [["Mg", "6c", 0, 0, 0.3969], ["Rh", "3a", 0, 0, 0], ["Cu", "6c", 0, 0, 0.1921]], "relaxed_in": "r²SCAN", "starting_structure": "a calculated one from the Alexandria database"}, "ground_state": {"method": "r²SCAN", "program": "dft", "energy_above_hull_meV_per_atom": 98, "magnetic_order": "none"}, "notes_on_the_results": {"notes": ["The mean ε₁ first rises through zero at 3.66 eV, but with an ε₂ of 6.5 that is too damped to count as a plasmon. The lowest zero that is sharp, or has little loss, is the plasmon at 13.00 eV.", "Up to 8 eV, the mean ε₂ of the transitions between bands has local peaks of 33 at 0.9 eV and 8.9 at 4.0 eV. It is already over 1 at 0.3 eV, the lowest energy that is looked at, so no onset is given. A clear window, in which it stays under 1 just above the plasmon, is looked for only where the plasmon lies under 5 eV.", "At 633 nm, depending on the polarisation, it reflects 70% across c and 63% along c, a contrast of 6 points by the unrounded values.", "Between 0.5 and 5 eV, a small sphere of it in water absorbs with its most prominent peak at 3.52 eV, where its cross-section for each volume is 51 μm² per μm³ and ε is −2.4 + 6.5i for the polarisation that absorbs most. By 5 eV that cross-section has risen further, to 93. The sphere's plasmon needs ε₁ near −3.5 and a small ε₂.", "From 3.43 eV to 4.06 eV, ε₁ is negative for one polarisation and positive for another. But to count as hyperbolic it has to be larger in size than ε₂ in both, and no such range is 0.05 eV wide. Within that stretch it comes nearest at 3.60 eV, where ε is −1.8 + 6.3i across c and 1.8 + 6.3i along c."]}, "run_times": {"this_property": ["r²SCAN single point with independent-particle optics (5 atoms, 800 k-points, 67 bands, k·p interpolation between the k-points): 23 s on 4 vCPUs (AMD EPYC)."]}}